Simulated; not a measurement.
{"formula": "CaFeF4", "space_group": "C2/c", "property": "phonon spectrum", "method": {"name": "harmonic phonons by finite displacements in r²SCAN+U", "program": "The DFT code for the forces and phonopy 4.13 for the interpolation, with our own scripts for the force constants and sums", "known_error": "In our tests of r²SCAN on magnetic insulators, mostly with a U, the highest optical frequency at Γ, without any longitudinal shift, was typically 1% from the measured one and at worst 35% (17 crystals), and the entropy, which lacks the spins' part, up to 22% too low (4)."}, "notes": ["The force constants are from frozen waves at 6 distinct wavevectors, on a superlattice that is at least 10 Å across.", "The LO–TO splitting is from Born charges and ε∞ found by perturbation theory with PBEsol+U, on the crystal as relaxed in PBEsol+U, with a U of 3.5 eV on Fe, so the longitudinal modes and the highest frequency are less sure than the rest.", "The optical frequencies at Γ are without the shift of the longitudinal modes.", "The sums over the modes are given whether or not the crystal survives to each temperature, and leave out anharmonicity, thermal expansion and the spins' part.", "An instability between the calculated wavevectors could be missed, as could a weak one to a uniform strain.", "The Debye temperature is that of a Debye spectrum with the same mean frequency, and can lie far from the usual one, which rests on the sound waves.", "The dispersion's lines are in the reciprocal axes of the conventional cell, and run from Γ up to the wave that doubles the primitive cell. A point with * is interpolated, which is least sure for the lowest branches, and can make a real mode imaginary. At ζ = 0 the longitudinal modes have their shift for that direction.", "Wavevectors q are in the reciprocal axes of the conventional cell. After ≡ comes the shortest equivalent one.", "The remaining notes are on the crystal's structure and ground state.", "In our tests on five chlorides and bromides, the gap in r²SCAN with a U was up to 1.5 eV too narrow. We have tested no fluoride, whose gap may be several eV too narrow.", "r²SCAN+U can choose the wrong magnetic order, or give one to a crystal that really has none."], "caution": "The crystal's structure or ground state is in some doubt; see the notes after the results.", "values": {"has_imaginary_modes": false, "highest_frequency_cm-1": 523, "optical_frequencies_at_gamma_cm-1": [97, 114, 131, 144, 145, 147, 150, 168, 177, 184, 211, 212, 214, 218, 247, 260, 262, 275, 276, 276, 286, 294, 319, 321, 328, 349, 380, 390, 392, 401, 436, 441, 469], "highest_longitudinal_frequency_at_gamma_cm-1": 523, "frequencies_at_zone_boundary_cm-1": {"q = (1/2, 1/2, 1/2)": [63, 95, 105, 114, 123, 128, 138, 148, 154, 163, 175, 191, 197, 204, 217, 233, 234, 236, 241, 248, 261, 268, 278, 284, 308, 325, 331, 337, 364, 367, 377, 397, 411, 464, 474, 501], "q = (1, 0, 0) ≡ (0, 1, 0)": [64, 77, 88, 91, 100, 127, 148, 153, 165, 165, 168, 174, 174, 180, 182, 214, 217, 225, 237, 256, 259, 276, 301, 308, 314, 326, 330, 353, 370, 378, 404, 417, 424, 431, 472, 497], "q = (0, 0, 1/2)": [85, 85, 103, 103, 135, 135, 140, 140, 160, 160, 195, 195, 208, 208, 222, 222, 236, 236, 256, 256, 264, 264, 314, 314, 314, 314, 324, 324, 357, 357, 379, 379, 451, 451, 460, 460], "q = (1/2, 1/2, 0)": [87, 95, 97, 104, 112, 128, 133, 143, 167, 170, 174, 191, 206, 211, 222, 223, 232, 235, 242, 250, 253, 265, 275, 298, 308, 310, 327, 336, 369, 374, 407, 420, 431, 436, 469, 476], "q = (1, 0, 1/2)": [97, 97, 113, 113, 127, 127, 130, 130, 152, 152, 162, 162, 204, 204, 220, 220, 251, 251, 266, 266, 286, 286, 302, 302, 318, 318, 324, 324, 352, 352, 391, 391, 426, 426, 474, 474]}, "dispersion_cm-1": {"(ζ, 0, 0)": {"ζ = 0": [0, 0, 0, 114, 114, 131, 144, 145, 150, 164, 168, 177, 184, 212, 213, 214, 218, 247, 260, 262, 275, 276, 276, 286, 316, 321, 328, 349, 380, 390, 392, 400, 436, 441, 469, 471], "ζ = 1/2*": [80, 84, 103, 108, 121, 132, 133, 137, 158, 177, 180, 191, 194, 217, 222, 222, 231, 239, 241, 250, 251, 266, 273, 297, 307, 310, 326, 350, 352, 378, 408, 419, 429, 450, 458, 477], "ζ = 1": [64, 77, 88, 91, 100, 127, 148, 153, 165, 165, 168, 174, 174, 180, 182, 214, 217, 225, 237, 256, 259, 276, 301, 308, 314, 326, 330, 353, 370, 378, 404, 417, 424, 431, 472, 497]}, "(0, ζ, 0)": {"ζ = 0": [0, 0, 0, 97, 114, 131, 145, 147, 150, 151, 175, 177, 184, 211, 214, 218, 226, 247, 260, 262, 275, 275, 276, 294, 319, 321, 328, 348, 364, 380, 392, 401, 419, 436, 469, 498], "ζ = 1/2*": [43, 44, 77, 92, 117, 127, 135, 147, 154, 159, 173, 177, 181, 191, 197, 220, 222, 232, 255, 256, 259, 291, 297, 298, 304, 324, 329, 353, 368, 382, 393, 415, 419, 434, 470, 498], "ζ = 1": [64, 77, 88, 91, 100, 127, 148, 153, 165, 165, 168, 174, 174, 180, 182, 214, 217, 225, 237, 256, 259, 276, 301, 308, 314, 326, 330, 353, 370, 378, 404, 417, 424, 431, 472, 497]}, "(0, 0, ζ)": {"ζ = 0": [0, 0, 0, 114, 122, 131, 144, 145, 148, 150, 168, 177, 184, 212, 212, 214, 218, 250, 260, 262, 275, 276, 280, 286, 307, 321, 328, 349, 361, 380, 390, 392, 436, 441, 469, 506], "ζ = 1/4*": [55, 64, 92, 117, 124, 138, 141, 145, 156, 167, 174, 189, 206, 206, 211, 212, 225, 245, 252, 253, 265, 277, 296, 299, 304, 310, 324, 338, 358, 377, 379, 398, 427, 451, 469, 490], "ζ = 1/2": [85, 85, 103, 103, 135, 135, 140, 140, 160, 160, 195, 195, 208, 208, 222, 222, 236, 236, 256, 256, 264, 264, 314, 314, 314, 314, 324, 324, 357, 357, 379, 379, 451, 451, 460, 460]}}, "density_of_states": {"bin_width_cm-1": 40, "percent_of_modes": [0, 3, 10, 13, 12, 11, 12, 11, 8, 7, 6, 6, 2, 0]}, "mean_frequency_cm-1": 254, "mean_frequency_by_element_cm-1": {"Ca": 231, "Fe": 202, "F": 273}, "debye_temperature_of_the_mean_frequency_K": 487, "widest_gap_cm-1": 0, "zero_point_energy_meV_per_atom": 47.2, "vibrational_free_energy_meV_per_atom": {"50 K": 47, "100 K": 45, "200 K": 33, "298 K": 12, "600 K": -92, "1000 K": -288}, "vibrational_entropy_J_per_K_mol_atoms": {"50 K": 1.4, "100 K": 6.1, "200 K": 16.4, "298 K": 24.5, "600 K": 40.6, "1000 K": 53.1}, "isochoric_heat_capacity_J_per_K_mol_atoms": {"50 K": 3.6, "100 K": 10.6, "200 K": 18.7, "298 K": 21.7, "600 K": 24.1, "1000 K": 24.6}, "isochoric_specific_heat_at_298_K_J_per_g_K": 0.757, "mean_on_site_force_constant_N_per_m": {"Ca": 145, "Fe": 177, "F": 98}, "rms_displacement_along_one_axis_at_298_K_Å": {"Ca": 0.086, "Fe": 0.089, "F": 0.11}, "rms_displacement_along_one_axis_at_0_K_Å": {"Ca": 0.047, "Fe": 0.045, "F": 0.064}, "rms_displacement_by_axis_at_298_K_Å": {"Ca": {"a": 0.089, "b": 0.085, "c": 0.09}, "Fe": {"a": 0.086, "b": 0.094, "c": 0.077}, "F": {"a": 0.105, "b": 0.109, "c": 0.111}}}, "structure": {"cell": {"a": 7.111, "b": 10.948, "c": 5.28, "beta": 131.45}, "sites": [["Ca", "4e", 0, 0.1332, 0.25], ["Fe", "4e", 0, 0.5966, 0.25], ["F", "8f", 0.1552, 0.2866, 0.6422], ["F", "8f", 0.2468, 0.4721, 0.2341]], "relaxed_in": "r²SCAN+U (U = 2.5 eV on Fe)", "starting_structure": "a calculated one from the Alexandria database"}, "ground_state": {"method": "r²SCAN+U", "program": "dft", "energy_above_hull_meV_per_atom": 24, "magnetic_order": "ferromagnetic", "kind_of_order_is_decided_in_this_method": false}, "notes_on_the_results": {"notes": ["The zone's boundary is listed only where a wave doubles the cell. The softest mode there has 49% of its kinetic energy on F, 39% on Fe and 11% on Ca. F moves furthest.", "The spectrum has no gap wider than 6 cm⁻¹.", "The forces are those of its calculated ferromagnetic order at 0 K.", "The remaining notes are on the crystal's structure and ground state.", "The magnetic order is undecided, since the lowest states are too close to rank with confidence."]}, "run_times": {"this_property": ["r²SCAN+U single point (12 atoms, 128 k-points, spin-polarised): 30 s on 4 vCPUs (Intel Xeon).", "r²SCAN+U single point, 84 runs (spin-polarised): from 13 s (12 atoms, 128 k-points) to 2.5 min (24 atoms, 64 k-points) on 16 vCPUs, summing to 74 min.", "PBEsol+U single point, 5 runs (12 atoms, spin-polarised): from 10 s (36 k-points, light settings) to 40 s (245 k-points) on 4 vCPUs (Intel Xeon), summing to 88 s.", "PBEsol+U search for the lowest filling of the orbitals, 2 runs (12 atoms, 16 k-points, spin-polarised, light settings): 9 to 43 s each on 4 vCPUs (Intel Xeon).", "PBEsol+U relaxation (12 atoms, 75 k-points, spin-polarised, 5 steps): 7 s on 16 vCPUs (AMD EPYC).", "PBEsol+U single point with band energies, 2 runs (12 atoms, 245 k-points, spin-polarised): 12 s (bands at 131 k-points) and 20 s (bands at 20 k-points) on 16 vCPUs.", "PBEsol+U DFPT permittivity and Born charges with their ground state (12 atoms, 75 k-points, spin-polarised): 1.8 min on 16 vCPUs (Intel Xeon).", "phonopy, phonon spectrum and thermal properties from given force constants (12 atoms): 6 s on 4 vCPUs (AMD EPYC).", "phonopy, phonon density of states from given force constants (12 atoms): 3 s on 4 vCPUs (AMD EPYC).", "phonopy, phonon dispersion from given force constants (12 atoms): 2 s on 4 vCPUs (AMD EPYC).", "Together these used 21 vCPU-hours."]}}